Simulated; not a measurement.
{"formula": "Tm2O3", "space_group": "C2/m", "property": "elastic stiffness", "method": {"name": "r²SCAN, from the stresses under strains of about 1% with the atoms relaxed, at 0 K", "program": "our DFT code", "known_error": "In our tests of r²SCAN on semiconductors and insulators without moments, the bulk modulus was typically 6% from the measured one (167 crystals), and the shear modulus 4%, mostly too high (57)."}, "notes": ["The constants are the independent ones, in Voigt's notation, with x along a and y in the plane of a and b.", "The first three moduli are a polycrystal's, as Hill's means of Reuss's and Voigt's bounds, and they give the sound speeds and the Debye temperature. The hydrostatic bulk modulus is a single crystal's, in the limit of zero pressure. The minimum conductivity is Cahill's estimate of what vibrations alone would carry in the same solid fully disordered, at high temperature, and isn't the crystal's.", "An elastically stable crystal can still have unstable vibrations.", "With 4f held in the core, any softening from those electrons' order or their response to a strain is left out. In our tests on 19 such crystals of trivalent lanthanides, eight of them elements, the bulk modulus was typically 4% from the measured one.", "The remaining notes are on the crystal's structure and ground state.", "Tm is calculated as trivalent, with its 4f electrons held in the core, so their moment and levels are left out. Its PAW file is pslibrary's, regenerated with an added f projector that was set by agreement with VASP.", "Tm's empty 4f level may really lie below the conduction band, and narrow the gap.", "The gap in r²SCAN is usually too narrow, unless a real 4f level lies inside it."], "caution": "The crystal's structure or ground state is in some doubt; see the notes after the results.", "structure": {"cell": {"a": 13.711, "b": 3.404, "c": 8.428, "beta": 100.17}, "sites": [["Tm", "4i", 0.1352, 0, 0.4866], ["Tm", "4i", 0.191, 0, 0.1372], ["Tm", "4i", 0.4673, 0, 0.1861], ["O", "2a", 0, 0, 0], ["O", "4i", 0.0297, 0, 0.6568], ["O", "4i", 0.2928, 0, 0.3772], ["O", "4i", 0.3255, 0, 0.0311], ["O", "4i", 0.3726, 0, 0.7184]], "relaxed_in": "r²SCAN", "starting_structure": "a calculated one from the Open Quantum Materials Database"}, "values": {"bulk_modulus_GPa": 172, "shear_modulus_GPa": 79.0, "young_modulus_GPa": 205, "poisson_ratio": 0.3, "elastically_stable": true, "elastic_constants_GPa": {"C11": 228, "C12": 141, "C13": 102, "C22": 308, "C23": 103, "C33": 344, "C44": 46.5, "C55": 88.2, "C66": 111, "C15": 18.4, "C25": 19.4, "C35": -6.7, "C46": 9.4}, "density_g_per_cm3": 9.93, "hydrostatic_bulk_modulus_GPa": 170, "bulk_modulus_bounds_GPa": [170, 175], "shear_modulus_bounds_GPa": [73.3, 84.7], "universal_anisotropy_index": 0.81, "bulk_over_shear_modulus": 2.18, "young_moduli_along_x_y_z_GPa": [152, 214, 288], "linear_compressibilities_along_x_y_z_per_TPa": [2.82, 1.46, 1.62], "longitudinal_sound_speed_km_per_s": 5.29, "transverse_sound_speed_km_per_s": 2.82, "mean_sound_speed_km_per_s": 3.15, "debye_temperature_K": 400, "minimum_lattice_thermal_conductivity_W_per_m_K": 1.1}, "measured": ["Measured on Tm2O3 (Mn2O3 type, Ia-3): Debye temperature 365.6 K (polycrystal, 293 K, from elastic constants, 96% dense).", "Measured on Tm2O3 (Mn2O3 type, Ia-3): Poisson's ratio 0.292 (polycrystal, 293 K, 96% dense, resonance).", "Measured on Tm2O3 (Ia-3): Poisson's ratio 0.292 (293 K).", "Measured on Tm2O3 (Ia-3): Young's modulus 185 GPa (polycrystal, compiled measured moduli).", "Measured: bulk modulus 169 GPa (powder, pressure-volume equation of state).", "Measured on Tm2O3 (Ia-3): density 8.9 g/cm³.", "Measured on Tm2O3 (Mn2O3 type, Ia-3): longitudinal speed of sound 5.008 km/s (polycrystal, 293 K, 96% dense, resonance).", "Measured on Tm2O3 (Ia-3): mean speed of sound 3.03 km/s (polycrystal, 96% dense).", "Measured on Tm2O3 (Ia-3): shear modulus 69.39 GPa (sonic resonance).", "Measured on Tm2O3 (Mn2O3 type, Ia-3): transverse speed of sound 2.715 km/s (polycrystal, 293 K, 96% dense, resonance)."], "ground_state": {"method": "r²SCAN", "program": "our DFT code", "energy_above_hull_meV_per_atom": 38, "magnetic_order_without_4f_moments": "none"}, "notes_on_the_results": {"notes": ["The remaining notes are on the crystal's structure and ground state.", "The crystal lies 38 meV per atom above another structure of this formula, a measured one (COD 1520870) in space group Ia-3."]}, "run_times": {"this_property": ["Our DFT code, r²SCAN relaxation in a fixed cell for the elastic constants, 8 runs (15 atoms, 108 k-points): from 7 s to 17 s (both of those: 4 steps) on 16 vCPUs, summing to 92 s."]}}